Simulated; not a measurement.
{"reaction": "[Ce(H₂O)₈]³⁺ + SO₃²⁻ ⇌ [Ce(SO₃)(H₂O)₇]⁺ + H₂O", "what": "Binding of SO₃²⁻, to give Ce(III) with 1 × sulfite, at a net charge of +1", "ligand": {"name": "sulfite", "as_a_neutral_molecule": "H₂SO₃", "SMILES_without_its_movable_protons,_and_with_its_donors_numbered": "[O-:1][S:4]([O-:2])=[O:3]"}, "about": "An equilibrium in water at 25 °C and infinite dilution, of the sort that decides what wet etches, cleans and polishes dissolve and keep in solution. A complex here has one central atom, and is given in its lowest form found, with whatever number of bound waters that has. Ions and ligands are crossed to fill series, so many of these species would really precipitate, polymerise or react further, or form too slowly to be seen, and none of that is considered.", "series": ["Binding of SO₃²⁻, to give M(III) with 1 × sulfite, at a net charge of +1", "Binding of L, with a charge of −2, to give Ce(III) with 1 × L, at a net charge of +1", "Binding of SO₃²⁻, to give Ce(III) with n × sulfite, at a net charge of +3 − 2n"], "method": {"solvent": "There are two models of the water, both inside a continuum. The fuller one gives each solute 12 explicit outer waters, beyond any that are bound to its centre. The other has no outer waters. The continuum has no hydrogen bonds, and hydrates small or highly charged ions too weakly, so without outer waters a reaction that neutralises charge is often too favourable by many powers of ten.", "structures": "The learned potential OrbMol-v2, with a cheap continuum and corrections from DFT, searched the number of bound waters, the donors, the protons' places, the shape and the conformation. The lowest forms were then relaxed in B3LYP-D4 by PySCF, in C-PCM water with SMD's radii, with def2-SVP on H to F, def2-TZVP on heavier atoms (less the main groups' f functions), and diffuse functions on N, chalcogens and halogens. They were ranked by their free energy in ωB97M-V, the main method, less 8 kJ/mol for each bound water, which is our estimate of its gain from outer waters. The lowest was given outer waters, as were any close second and any likely form with one or two more bound waters, which may last only among outer ones. The lowest of those was then taken, by that method and the potential's vibrations, or by DFT's own where those were in doubt. It's used in every method. The model with no outer waters uses the form from which that cluster was begun, which needn't be its own lowest. Except under its clusters, a species is described below as it is with no outer waters.", "outer_waters": "The learned potential searched about 250 arrangements of the outer waters on that form, and B3LYP-D4 relaxed the whole of the likeliest cluster in which the solute keeps its protons and ligands. Its vibrations are from one-sided differences of DFT's forces, less the potential's estimate of their anharmonic error. A solute X has the chemical potential of X(H₂O)₁₂, less that of (H₂O)₁₂ at a twelfth of the liquid's concentration. One minimum so stands for the liquid's many arrangements. Bound waters may come off as it relaxes, which leaves more than 12 outer ones, and those further ones are subtracted at water's own chemical potential. The solute's conformation isn't searched again among the waters, so it may keep an inner hydrogen bond that they would really open. A free ligand, or an ion with only water's ligands, usually has the mean of two or three independent searches. Any CCSD(T) value with outer waters is ωB97M-V's, plus what CCSD(T) changes in the reaction without them, in which each proton is for this counted as H₃O⁺ less H₂O. There is none if a species has another form among the waters.", "free_energies": "All methods share the terms for nuclear motion: a rigid rotor with B3LYP-D4's unscaled harmonic vibrations, from differences of its forces, with Grimme's free-rotor entropy for modes under about 100 cm⁻¹. Small imaginary wavenumbers, which waters' nearly free turns often give, count as real. The terms include the spin's multiplicity and the symmetry number, which for a complex and its clusters is that of its donors on the nearest ideal polyhedron, halved if it's chiral and its ligand isn't. A linear complex has the whole molecule's, if that is larger. Other forms, conformers and orbital degeneracy aren't counted. Solutes are at 1 mol/L, and water is the pure liquid.", "stand_ins": "So it searched again, with a closed-shell element standing in for the centre, for the forms and outer waters of [Ce(H₂O)₈]³⁺, and for the forms and outer waters of [Ce(SO₃)(H₂O)₇]⁺. DFT relaxed both results with the real element, and the second was taken if it was clearly lower or a new form.", "energies": "Final energies are single points by PySCF, in the def2-TZVPD basis with density fitting, in SMD's continuum of water at 25 °C, with SMD18's radii for Br and I and at least 2 Å for each metal. Elements past Kr have def2's scalar-relativistic core potentials, and there is no other relativity, no spin–orbit coupling and no counterpoise correction. The second continuum is C-PCM, with 1.2 times the van der Waals radii (1.32 Å for H, and at least 2.4 Å for metals) and no surface tensions. The values in a vacuum are on the same structures. There most ions with two or more negative charges don't bind their last electrons, which only the basis holds in. Ce has def2-TZVP, with no diffuse functions. Open shells are unrestricted. Several fillings of the centre's open shell were tried where its levels lie close. ", "water": "With outer waters, a water molecule's chemical potential is the step from (H₂O)₁₂ to (H₂O)₁₃, by the means of about 16 searches of each. Without them, it's that of one molecule in the continuum, at 55.34 mol/L.", "properties": "Charges, spins and Wiberg's bond orders are of ωB97M-V's orbitals in SMD, in intrinsic atomic orbitals that are built on the free atoms' Hartree–Fock orbitals. The frontier levels are that calculation's too, where the lowest empty one is often a diffuse state, and the dipole is about the centre of mass.", "tests": "Of 464 species that were searched again with twice the starts, 13 came out over 14 kJ/mol lower with outer waters, which is 2.5 powers of ten in a constant, and 13 as much higher. The largest fall was 25 kJ/mol. Of 925 searches of outer waters on ions that had several, 1 ended over 25 kJ/mol above their middle one, or the lower of two. Such a stray is left out, but wouldn't be noticed in a complex with a ligand, which nearly always has only one. In 189 reactions with no outer waters, ωB97M-V/def2-QZVPPD was 2.9 kJ/mol from the main method on average (4.2% of their free energies' mean size). In 189 reactions with no outer waters, ωB97M-V by Psi4 was 0.9 kJ/mol from the main method on average (1.3% of their free energies' mean size).", "runs": "The runs below include those on rival forms, whose warnings needn't apply to the forms that are used."}, "results": [{"model": "with 12 outer waters", "equation": "[Ce(H₂O)₈]³⁺ + SO₃²⁻ ⇌ [Ce(SO₃)(H₂O)₇]⁺ + H₂O", "known_error": "Against 553 binding constants that were measured, or follow from measured constants, ωB97M-V's values with 12 outer waters were 2.5 powers of ten off on average (50% of their mean size), with a mean error of +1.8. The other methods' average misses were: PBE0-D3(BJ) 3.3, r²SCAN-D4 2.9, CCSD(T) 2.5 (on 131). Between like-charged cases that differ only in the ion or the ligand, the 2741 changes were off by 67% of their measured mean size, and 92% of the 1754 of a power of ten or more had the right sign. Within one oxidation state, the 2708 changes were off by 67% of their measured mean size, and 92% of the 1736 of a power of ten or more had the right sign. The check of ωB97M-V, whose marks were 2 powers of ten, 50% and 85%, was missed. For the 172 with a ligand that we class, like this one, as binding by two donors, the mean error was +2.3, with a standard deviation of 1.8. For the 22 with this case's charges, the mean error was +1.6, with a standard deviation of 1.7. For the 12 with this ion, the mean error was +1.8, with a standard deviation of 2.0. Too few have this ligand to give an error for those.", "scatter": "Independent searches of one solute's outer waters scatter by about 6 kJ/mol, which here is a standard deviation of about 1.4 in the value.", "log₁₀ K of binding": {"ωB97M-V": 5.8, "PBE0-D3(BJ)": 7.0, "r²SCAN-D4": 6.3}, "agreement": "The 3 methods agree in sign, and span 1.2, or 21% of ωB97M-V's value. They share the structures and the model of the water, whose errors aren't in that spread."}, {"model": "with no outer waters", "equation": "[Ce(H₂O)₈]³⁺ + SO₃²⁻ ⇌ [Ce(SO₃)(H₂O)₇]⁺ + H₂O", "known_error": "Against 553 binding constants that were measured, or follow from measured constants, ωB97M-V's values with no outer waters were 9.3 powers of ten off on average (185% of their mean size), with a mean error of +9.3. The other methods' average misses were: PBE0-D3(BJ) 10.0, r²SCAN-D4 10.1, LC-ωPBE-D3(BJ) 10.4, CCSD(T) 9.1 (on 188). Between like-charged cases that differ only in the ion or the ligand, the 2741 changes were off by 121% of their measured mean size, and 93% of the 1754 of a power of ten or more had the right sign. Within one oxidation state, the 2708 changes were off by 120% of their measured mean size, and 93% of the 1736 of a power of ten or more had the right sign. The check of ωB97M-V, whose marks were 2 powers of ten, 50% and 85%, was missed. For the 172 with a ligand that we class, like this one, as binding by two donors, the mean error was +9.8, with a standard deviation of 4.6. For the 22 with this case's charges, the mean error was +14.4, with a standard deviation of 6.3. For the 12 with this ion, the mean error was +8.8, with a standard deviation of 4.4. Too few have this ligand to give an error for those.", "log₁₀ K of binding": {"ωB97M-V": 16.9, "PBE0-D3(BJ)": 16.7, "r²SCAN-D4": 18.3, "LC-ωPBE-D3(BJ)": 16.3}, "agreement": "The 4 methods agree in sign, and span 2.0, or 12% of ωB97M-V's value. They share the structures and the model of the water, whose errors aren't in that spread.", "in_another_continuum": {"ωB97M-V in C-PCM": 30.5}}], "free_energy's_parts_kJ_per_mol": {"ωB97M-V energy in a vacuum": -2458.9, "ωB97M-V SMD solvation": 2336.8, "B3LYP-D4 nuclear motion, with spin and symmetry": 25.8, "total with no outer waters": -96.3, "ωB97M-V change to the model with outer waters": 63.1, "total with 12 outer waters": -33.2}, "second_search": {"about": "The species were searched again, with twice the starts and other random numbers, and their outer waters once more. The record's other values are the first search's.", "equation": "[Ce(H₂O)₉]³⁺ + SO₃²⁻ ⇌ [Ce(SO₃)(H₂O)₈]⁺ + H₂O", "ωB97M-V's log₁₀ K of binding": {"with 12 outer waters": 6.0, "with no outer waters": 15.2}, "ωB97M-V_free_energy_above_the_first_search's_form_with_no_outer_waters_kJ_per_mol": {"[Ce(H₂O)₈]³⁺": 3.9, "SO₃²⁻": 0.0, "[Ce(SO₃)(H₂O)₇]⁺": 13.3}}, "species": [{"species": "[Ce(H₂O)₈]³⁺", "spin": "doublet", "spins_tried": ["doublet"], "ωB97M-V_⟨S²⟩": 0.75, "coordination_number": 8, "shape": "square antiprismatic", "bonds_to_the_centre": [{"donor": "H₂O", "B3LYP-D4_lengths_Å": [2.553, 2.557, 2.558, 2.562, 2.57, 2.571, 2.587, 2.587], "ωB97M-V_bond_orders": [0.32, 0.32, 0.32, 0.32, 0.31, 0.31, 0.3, 0.3]}], "ωB97M-V_charges_e": {"Ce": 1.59, "H₂O, on average": 0.18}, "ωB97M-V_spin_on_the_centre": 1.0, "most_positive_proton": {"on": "O", "ωB97M-V_charge_e": 0.432, "B3LYP-D4_bond_length_Å": 0.971}, "ωB97M-V_levels_eV": {"highest filled": -9.406, "lowest empty": 0.148}, "ωB97M-V_dipole_D": 0.64, "ωB97M-V_SMD_solvation_energy_kJ_per_mol": -1853.2, "B3LYP-D4_zero_point_energy_kJ_per_mol": 493.0, "symmetry_number": 8, "searched": {"relaxations by the learned potential": 528, "constitutions ranked by DFT": 22, "forms that DFT began to relax": 13}, "other_forms": [{"form": "[Ce(H₂O)₉]³⁺", "spin": "doublet", "shape": "tricapped trigonal prismatic", "donors": {"H₂O": 9}, "free_energy_above_it_with_no_outer_waters_kJ_per_mol": {"ωB97M-V": -2.5, "PBE0-D3(BJ)": 3.0, "r²SCAN-D4": -5.6, "LC-ωPBE-D3(BJ)": 4.5}}, {"form": "[Ce(H₂O)₇]³⁺", "spin": "doublet", "shape": "capped octahedral", "donors": {"H₂O": 7}, "free_energy_above_it_with_no_outer_waters_kJ_per_mol": {"ωB97M-V": 10.2, "PBE0-D3(BJ)": 6.1, "r²SCAN-D4": 14.4, "LC-ωPBE-D3(BJ)": 4.2}}], "forms_compared_with_outer_waters": {"about": "Each is from its own search, and as DFT left it. ", "forms": [{"form": "[Ce(H₂O)₈]³⁺", "spin": "doublet", "shape": "square antiprismatic", "donors": {"H₂O": 8}}, {"form": "[Ce(H₂O)₉]³⁺", "spin": "doublet", "shape": "capped square antiprismatic", "donors": {"H₂O": 9}}]}, "its_clusters_with_outer_waters": [{"hydrogen_bonds_given_to_the_outer_waters": 15, "hydrogen_bonds_taken_from_them": 6, "ωB97M-V_charge_on_them_e": 0.63, "B3LYP-D4_bonds_to_the_centre_Å": {"H₂O": [2.527, 2.54, 2.597, 2.598, 2.6, 2.601, 2.615, 2.618]}, "ωB97M-V_chemical_potential_less_that_with_no_outer_waters_kJ_per_mol": -4.1}, {"hydrogen_bonds_given_to_the_outer_waters": 15, "hydrogen_bonds_taken_from_them": 2, "ωB97M-V_charge_on_them_e": 0.85, "B3LYP-D4_bonds_to_the_centre_Å": {"H₂O": [2.527, 2.531, 2.538, 2.554, 2.568, 2.568, 2.625, 2.665]}, "ωB97M-V_chemical_potential_less_that_with_no_outer_waters_kJ_per_mol": -20.2}]}, {"species": "SO₃²⁻", "spin": "singlet", "ωB97M-V_most_negative_donor's_charge_e": -1.2, "ωB97M-V_levels_eV": {"highest filled": -7.497, "lowest empty": 1.403}, "ωB97M-V_dipole_D": 2.82, "ωB97M-V_SMD_solvation_energy_kJ_per_mol": -1006.7, "B3LYP-D4_zero_point_energy_kJ_per_mol": 24.2, "symmetry_number": 3, "searched": {"relaxations by the learned potential": 176, "constitutions ranked by DFT": 1, "forms that DFT began to relax": 4}, "its_clusters_with_outer_waters": [{"hydrogen_bonds_given_to_the_outer_waters": 0, "hydrogen_bonds_taken_from_them": 9, "ωB97M-V_charge_on_them_e": -0.74, "ωB97M-V_chemical_potential_less_that_with_no_outer_waters_kJ_per_mol": -51.6}, {"hydrogen_bonds_given_to_the_outer_waters": 0, "hydrogen_bonds_taken_from_them": 8, "ωB97M-V_charge_on_them_e": -0.67, "ωB97M-V_chemical_potential_less_that_with_no_outer_waters_kJ_per_mol": -49.1}, {"hydrogen_bonds_given_to_the_outer_waters": 0, "hydrogen_bonds_taken_from_them": 9, "ωB97M-V_charge_on_them_e": -0.72, "ωB97M-V_chemical_potential_less_that_with_no_outer_waters_kJ_per_mol": -54.0}]}, {"species": "[Ce(SO₃)(H₂O)₇]⁺", "spin": "doublet", "spins_tried": ["doublet"], "ωB97M-V_⟨S²⟩": 0.75, "coordination_number": 9, "shape": "capped square antiprismatic", "bonds_to_the_centre": [{"donor": "O of SO₃", "B3LYP-D4_lengths_Å": [2.461, 2.592], "ωB97M-V_bond_orders": [0.47, 0.34]}, {"donor": "H₂O", "B3LYP-D4_lengths_Å": [2.601, 2.602, 2.602, 2.618, 2.625, 2.631, 2.661], "ωB97M-V_bond_orders": [0.28, 0.29, 0.28, 0.29, 0.27, 0.27, 0.25]}], "ωB97M-V_charges_e": {"Ce": 1.38, "SO₃": -1.33, "H₂O, on average": 0.14}, "ωB97M-V_spin_on_the_centre": 1.01, "most_positive_proton": {"on": "O", "ωB97M-V_charge_e": 0.427, "B3LYP-D4_bond_length_Å": 0.97}, "ωB97M-V_levels_eV": {"highest filled": -8.794, "lowest empty": 0.342}, "ωB97M-V_dipole_D": 20.22, "ωB97M-V_SMD_solvation_energy_kJ_per_mol": -492.3, "B3LYP-D4_zero_point_energy_kJ_per_mol": 464.7, "symmetry_number": 1, "searched": {"relaxations by the learned potential": 1100, "constitutions ranked by DFT": 150, "forms that DFT began to relax": 29}, "other_forms": [{"form": "[Ce(SO₃)(H₂O)₈]⁺", "spin": "doublet", "shape": "tricapped trigonal prismatic", "donors": {"O of SO₃": 1, "H₂O": 8}, "free_energy_above_it_with_no_outer_waters_kJ_per_mol": {"ωB97M-V": 15.4, "PBE0-D3(BJ)": 13.4, "r²SCAN-D4": 10.5, "LC-ωPBE-D3(BJ)": 18.1}}, {"form": "[Ce(SO₃)(H₂O)₆]⁺", "spin": "doublet", "shape": "dodecahedral", "donors": {"O of SO₃": 2, "H₂O": 6}, "free_energy_above_it_with_no_outer_waters_kJ_per_mol": {"ωB97M-V": 0.9, "PBE0-D3(BJ)": -2.8, "r²SCAN-D4": 0.8, "LC-ωPBE-D3(BJ)": -4.6}}], "B3LYP-D4_harmonic_wavenumbers_cm⁻¹": "20i 19 53 54 59 64 73 78 90 92 93 105 106 110 111 117 127 140 154 162 192 198 208 208 215 226 233 239 254 275 289 303 307 308 316 346 355 368 386 390 395 406 428 481 504 601 611 801 869 871 954 1552 1558 1560 1562 1564 1566 1589 3232 3564 3753 3756 3756 3759 3759 3807 3811 3833 3834 3835 3838 3840", "B3LYP-D4_atoms_Å": "Ce 0.000 0.000 0.000; O 0.378 -0.651 2.343; S 0.416 -2.215 2.292; O -0.165 -2.440 0.859; O 1.891 -2.576 2.189; O -0.013 -1.635 -2.024; O -2.415 -1.096 0.214; O -1.445 1.721 1.309; O 2.441 -0.942 0.093; O -1.702 1.103 -1.677; O 1.504 1.944 0.852; O 1.271 1.111 -2.010; H 2.415 1.663 1.034; H 2.015 1.668 -1.731; H -0.211 -2.537 -1.723; H -2.492 0.562 -1.837; H -2.978 -0.728 0.913; H 2.420 -1.610 0.831; H -2.306 1.916 0.907; H 1.644 0.495 -2.660; H 1.188 2.336 1.681; H -1.646 1.439 2.216; H -1.327 1.280 -2.554; H -0.666 -1.446 -2.716; H 2.682 -1.438 -0.705; H -1.996 -1.894 0.601", "forms_compared_with_outer_waters": {"about": "Each is from its own search, and as DFT left it. Their free energies are by ωB97M-V and the learned potential's vibrations, and are unsure by about 10 kJ/mol. ", "forms": [{"form": "[Ce(SO₃)(H₂O)₇]⁺", "spin": "doublet", "shape": "square antiprismatic", "donors": {"O of SO₃": 1, "H₂O": 7}, "free_energy_kJ_per_mol": 0}, {"form": "[Ce(SO₃)(H₂O)₈]⁺", "spin": "doublet", "shape": "tricapped trigonal prismatic", "donors": {"O of SO₃": 1, "H₂O": 8}, "free_energy_kJ_per_mol": 4}]}, "its_clusters_with_outer_waters": [{"its_form_in_this_cluster": {"form": "[Ce(SO₃)(H₂O)₇]⁺", "spin": "doublet", "shape": "square antiprismatic", "donors": {"O of SO₃": 1, "H₂O": 7}}, "hydrogen_bonds_given_to_the_outer_waters": 11, "hydrogen_bonds_taken_from_them": 9, "ωB97M-V_charge_on_them_e": 0.14, "B3LYP-D4_bonds_to_the_centre_Å": {"O of SO₃": [2.513], "H₂O": [2.517, 2.578, 2.584, 2.603, 2.612, 2.616, 2.671]}, "ωB97M-V_chemical_potential_less_that_with_no_outer_waters_kJ_per_mol": -9.6}], "the_first_cluster's_B3LYP-D4_atoms_Å": "Ce 0.000 0.000 0.000; O -0.195 -1.205 2.197; S -0.409 -2.727 2.557; O -1.531 -3.166 1.614; O 0.883 -3.387 2.049; O -0.625 -1.701 -1.886; O -2.487 -0.903 0.362; O -1.106 2.028 1.158; O 1.914 -1.620 0.215; O -1.259 1.389 -1.818; O 1.950 1.277 1.159; O 1.600 0.601 -1.930; H 2.094 0.845 2.043; H 2.518 0.764 -1.605; H -0.821 -2.617 -1.545; H -2.027 0.849 -2.120; H -3.053 -0.436 1.022; H 1.635 -2.308 0.864; H -1.998 2.230 0.774; H 1.671 -0.123 -2.592; H 1.717 2.222 1.332; H -1.286 1.720 2.079; H -0.676 1.467 -2.589; H -1.477 -1.390 -2.257; H 2.347 -2.115 -0.525; H -2.280 -1.777 0.775; O -3.988 0.460 2.223; H -4.723 0.029 2.683; H -3.258 0.559 2.880; O -3.668 2.408 0.294; H -3.787 1.985 -0.570; H -3.976 1.740 0.947; O -3.144 -0.528 -2.221; H -3.163 -0.744 -1.257; H -4.039 -0.655 -2.567; O 2.960 -3.240 -1.700; H 2.465 -2.876 -2.464; H 2.396 -3.950 -1.311; O 0.951 3.817 1.362; H 0.088 3.341 1.312; H 0.954 4.249 2.230; O 1.511 -1.690 -3.521; H 1.338 -1.746 -4.473; H 0.634 -1.778 -3.071; O -1.607 0.701 3.501; H -1.083 -0.063 3.146; H -1.277 0.878 4.394; O 1.369 -5.016 -0.232; H 1.280 -4.515 0.608; H 0.477 -4.899 -0.625; O 3.982 1.040 -0.646; H 4.408 1.895 -0.803; H 3.375 1.187 0.120; O -1.175 -4.118 -0.858; H -1.334 -3.823 0.082; H -1.993 -4.545 -1.152; O 2.010 -0.110 3.483; H 1.165 -0.484 3.144; H 2.602 -0.896 3.487; O 3.237 -2.633 3.297; H 2.398 -2.987 2.912; H 3.344 -3.100 4.139"}], "run_times": ["a search by a learned potential (OrbMol-v2, with a cheap continuum), with single points by B3LYP-D4 in C-PCM water in PySCF, 3 runs (3 to 31 atoms): 18 to 640 s each on 8 vCPUs (AMD EPYC).", "relaxation of the likeliest forms by B3LYP-D4 in C-PCM water, in PySCF, 17 runs (20 to 31 atoms): 551 to 4,797 s each on 16 vCPUs (AMD EPYC, Intel Xeon).", "a search by a learned potential (OrbMol-v2, with a cheap continuum), with single points and forces by B3LYP-D4 in C-PCM water in PySCF (31 atoms): 680 s on 8 vCPUs (AMD EPYC).", "a search by a learned potential (OrbMol-v2, with a cheap continuum and a closed-shell stand-in for the centre), with single points by B3LYP-D4 in C-PCM water in PySCF (28 atoms): 506 s on 8 vCPUs (AMD EPYC).", "a search by a learned potential (OrbMol-v2, with a cheap continuum and a closed-shell stand-in for the centre), with single points and forces by B3LYP-D4 in C-PCM water in PySCF (28 atoms): 740 s on 8 vCPUs (AMD EPYC).", "relaxation of the likeliest forms by B3LYP-D4 in C-PCM water, in PySCF (19 atoms): 372 s on 8 vCPUs (AMD EPYC).", "relaxation of the likeliest forms by B3LYP-D4 in C-PCM water, in PySCF, 3 runs (3 to 4 atoms): 17 to 356 s each on 4 vCPUs (AMD EPYC).", "vibrations by B3LYP-D4 in C-PCM water, in PySCF, 3 runs (3 to 4 atoms): 5 to 20 s each on 4 vCPUs (AMD EPYC, Intel Xeon).", "def2-TZVPD single points in PySCF, in four functionals in SMD water, and in ωB97M-V also in C-PCM and a vacuum, 18 runs (3 to 25 atoms): 11 to 1,435 s each on 4 vCPUs (AMD EPYC, Intel Xeon).", "def2-TZVPD single points in PySCF, in four functionals in SMD water, and in ωB97M-V also in C-PCM and a vacuum, 21 runs (23 to 31 atoms): 747 to 1,705 s each on 8 vCPUs (AMD EPYC, Intel Xeon).", "vibrations by B3LYP-D4 in C-PCM water, in PySCF, 9 runs (23 to 29 atoms): 785 to 1,542 s each on 32 vCPUs (AMD EPYC, Intel Xeon).", "vibrations by B3LYP-D4 in C-PCM water, in PySCF, 5 runs (20 to 25 atoms): 736 to 1,158 s each on 16 vCPUs (AMD EPYC, Intel Xeon).", "a search of outer waters by a learned potential (OrbMol-v2, with a cheap continuum), 14 runs (40 to 65 atoms): 334 to 1,706 s each on 32 vCPUs (AMD EPYC, Intel Xeon).", "relaxation with outer waters by B3LYP-D4 in C-PCM water, in PySCF, 20 runs (59 to 65 atoms): 1,119 to 6,024 s each on 32 vCPUs (AMD EPYC, Intel Xeon).", "a search of outer waters by a learned potential (OrbMol-v2, with a cheap continuum), with a closed-shell stand-in for the centre, 10 runs (59 to 65 atoms): 1,152 to 2,475 s each on 32 vCPUs (AMD EPYC, Intel Xeon).", "def2-TZVPD single points in PySCF, in three functionals in SMD water, 10 runs (59 to 65 atoms): 1,321 to 2,232 s each on 32 vCPUs (AMD EPYC, Intel Xeon).", "vibrations with outer waters by B3LYP-D4 in C-PCM water, in PySCF, 33 runs (40 to 65 atoms): 1,008 to 4,085 s each on 32 vCPUs (AMD EPYC, Intel Xeon).", "relaxation with outer waters by B3LYP-D4 in C-PCM water, in PySCF, 4 runs (40 atoms): 340 to 697 s each on 16 vCPUs (AMD EPYC, Intel Xeon).", "def2-TZVPD single points in PySCF, in three functionals in SMD water, 4 runs (40 atoms): 897 to 1,031 s each on 8 vCPUs (AMD EPYC).", "a search by a learned potential (OrbMol-v2, with a cheap continuum), with single points by B3LYP-D4 in C-PCM water in PySCF, 4 runs (4 to 31 atoms): 46 to 1,696 s each on 16 vCPUs (AMD EPYC).", "a search by a learned potential (OrbMol-v2, with a cheap continuum), with single points and forces by B3LYP-D4 in C-PCM water in PySCF, 5 runs (29 to 31 atoms): 480 to 3,822 s each on 16 vCPUs (AMD EPYC, Intel Xeon).", "a search by a learned potential (OrbMol-v2, with a cheap continuum and a closed-shell stand-in for the centre), with single points by B3LYP-D4 in C-PCM water in PySCF, 3 runs (28 to 29 atoms): 584 to 2,727 s each on 16 vCPUs (AMD EPYC, Intel Xeon).", "a search by a learned potential (OrbMol-v2, with a cheap continuum and a closed-shell stand-in for the centre), with single points and forces by B3LYP-D4 in C-PCM water in PySCF, 3 runs (29 to 31 atoms): 881 to 4,283 s each on 16 vCPUs (AMD EPYC)."]}